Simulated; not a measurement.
{"formula": "ScZr3Mn8", "space_group": "Cm", "property": "electric field gradients and quadrupole couplings", "method": {"name": "r²SCAN", "program": "dft", "known_error": "In our tests on 74 crystals, none a known magnet or with a U, 83 quadrupole couplings lay typically 10% from the measured ones, but small ones can be far off, and in four salts with nearly degenerate d orbitals Fe's Mössbauer splittings were mostly 1.6 to 3 times too large."}, "notes": ["The gradients are for atoms at rest. Vzz is the tensor's principal value of largest size. A coupling is the size of eQVzz/h, for the isotope's tabulated quadrupole moment Q (Stone, IAEA, INDC(NDS)-0833, 2021). A site's number counts its element's sites in the structure's order.", "The gradients are those of the magnetic state, whose order, uneven filling of the orbitals or slight distortion can give a site a gradient or an asymmetry that the structure's symmetry forbids. Where it makes a site's atoms differ, the largest is given. An NQR line leaves out the hyperfine field of that order, which would split it.", "The remaining notes are on the crystal's structure and ground state.", "r²SCAN can give a metal moments that are too large, or that the real one lacks, and can choose the wrong order.", "r²SCAN's large moments on Mn made several metals' volumes over 5% too large in our tests."], "caution": "Some of these results are doubtful; see the notes after them.", "structure": {"cell": {"a": 8.902, "b": 5.274, "c": 9.048, "beta": 109.49}, "sites": [["Sc", "2a", 0, 0, 0], ["Zr", "2a", 0.1223, 0, 0.3789], ["Zr", "2a", 0.4944, 0, 0.4992], ["Zr", "2a", 0.6175, 0, 0.8752], ["Mn", "2a", 0.0431, 0, 0.6897], ["Mn", "2a", 0.3087, 0, 0.9386], ["Mn", "2a", 0.5754, 0, 0.1869], ["Mn", "2a", 0.8075, 0, 0.4375], ["Mn", "4b", 0.2946, 0.2498, 0.6902], ["Mn", "4b", 0.3253, 0.2509, 0.1857]], "relaxed_in": "r²SCAN", "starting_structure": "a calculated one from the Alexandria database"}, "values": {"sites": {"Sc": {"Vzz_1e21_V_per_m2": -1.34, "asymmetry": 0.05, "Vzz_axis": "at 26° to its shortest bond (to Mn)", "isotope": "45Sc", "quadrupole_coupling_size_MHz": 7.11, "highest_NQR_line_MHz": 1.52}, "Zr1": {"Vzz_1e21_V_per_m2": 2.83, "asymmetry": 0.78, "isotope": "91Zr", "quadrupole_coupling_size_MHz": 12.0, "highest_NQR_line_MHz": 3.3}, "Zr2": {"Vzz_1e21_V_per_m2": 1.93, "asymmetry": 0.73, "isotope": "91Zr", "quadrupole_coupling_size_MHz": 8.22, "highest_NQR_line_MHz": 2.27}, "Zr3": {"Vzz_1e21_V_per_m2": -3.72, "asymmetry": 0.55, "isotope": "91Zr", "quadrupole_coupling_size_MHz": 15.8, "highest_NQR_line_MHz": 4.51}, "Mn1": {"Vzz_1e21_V_per_m2": -1.39, "asymmetry": 0.56, "isotope": "55Mn", "quadrupole_coupling_size_MHz": 11.1, "highest_NQR_line_MHz": 3.15}, "Mn2": {"Vzz_1e21_V_per_m2": 2.17, "asymmetry": 0.7, "isotope": "55Mn", "quadrupole_coupling_size_MHz": 17.3, "highest_NQR_line_MHz": 4.8}, "Mn3": {"Vzz_1e21_V_per_m2": 1.84, "asymmetry": 0.67, "isotope": "55Mn", "quadrupole_coupling_size_MHz": 14.7, "highest_NQR_line_MHz": 4.1}, "Mn4": {"Vzz_1e21_V_per_m2": -2.44, "asymmetry": 0.42, "isotope": "55Mn", "quadrupole_coupling_size_MHz": 19.5, "highest_NQR_line_MHz": 5.66}, "Mn5": {"Vzz_1e21_V_per_m2": 0.83, "asymmetry": 1.0, "isotope": "55Mn", "quadrupole_coupling_size_MHz": 6.59, "highest_NQR_line_MHz": 1.74}, "Mn6": {"Vzz_1e21_V_per_m2": -1.04, "asymmetry": 0.79, "isotope": "55Mn", "quadrupole_coupling_size_MHz": 8.27, "highest_NQR_line_MHz": 2.26}}}, "ground_state": {"method": "r²SCAN", "program": "dft", "energy_above_hull_meV_per_atom": 27, "magnetic_order": "ferrimagnetic"}, "notes_on_the_results": {"notes": ["At Zr1, Zr2, Zr3, Mn1, Mn2, Mn3, Mn4, Mn5 and Mn6, a coarser mesh of k-points may change the gradient by up to a quarter, or by 0.04 × 10²¹ V/m² where it is small.", "Where the asymmetry is near 1, Vzz's sign and axis say little.", "The remaining notes are on the crystal's structure and ground state.", "The crystal's relaxation began in space group R3m with 12 atoms in the primitive cell, and didn't keep that symmetry."]}, "run_times": {"this_property": ["r²SCAN single point with electric field gradients, 2 runs (12 atoms, spin-polarised): 1.7 min (500 k-points) and 2.9 min (864 k-points) on 16 vCPUs (AMD EPYC)."]}}